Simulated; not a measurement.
{"formula": "Sc2I3Br", "space_group": "C2/m", "property": "a calculation that gave no result", "of": {"calculation": "a fit to the energies of spin orders", "settings": {"transition": "Curie"}}, "method": {"name": "a fit to the energies of spin orders, for the crystal as relaxed in r²SCAN+rVV10", "program": "The DFT code for the ground state"}, "notes": ["The remaining notes are on the crystal's structure and ground state.", "Without a U, the gap in r²SCAN+rVV10 of a compound with moments on an open d shell can be several times too narrow.", "r²SCAN+rVV10 can choose the wrong magnetic order, or give one to a crystal that really has none."], "caution": "Some of these results are doubtful; see the notes after them.", "structure": {"cell": {"a": 17.933, "b": 3.945, "c": 13.478, "beta": 125.73}, "sites": [["Sc", "4i", 0.2447, 0, 0.1009], ["Sc", "4i", 0.2519, 0, 0.6049], ["I", "4i", 0.1303, 0, 0.2011], ["I", "4i", 0.3913, 0, 0.5554], ["I", "4i", 0.3923, 0, 0.0726], ["Br", "4i", 0.1594, 0, 0.7228]], "relaxed_in": "r²SCAN+rVV10", "starting_structure": "a calculated one from the Alexandria database"}, "ground_state": {"method": "r²SCAN+rVV10", "program": "dft", "energy_above_hull_meV_per_atom": 6, "magnetic_order": "ferrimagnetic"}, "notes_on_the_results": {"notes": ["Those differ slightly, which adds to the error of any difference between the runs, and can by itself fail a check.", "The calculation in r²SCAN+rVV10 gave no ordering temperature. The couplings were to be fitted to the energies of collinear orders. 14 runs were made, in cells of up to 24 atoms, of which 10 are left out, for moments that changed their sizes or directions. The k-meshes have 24 to 54 points. That leaves too few to fix the couplings, so there are no values. Spins that turn over or change size with their order don't follow a Heisenberg model.", "The remaining notes are on the crystal's structure and ground state.", "The crystal's relaxation moved far from the starting structure.", "Its opposed Sc moments are equal, as in an antiferromagnet, and it counts as ferrimagnetic only because no symmetry relates their sites."]}, "run_times": {"this_calculation": ["r²SCAN+rVV10 single point, 17 runs (spin-polarised): from 8 s (12 atoms, 54 k-points) to 1.7 min (24 atoms, 24 k-points) on 16 vCPUs, summing to 8.9 min.", "r²SCAN+rVV10 single point, 3 runs (spin-polarised): from 2.8 min (12 atoms, 54 k-points) to 9.9 min (24 atoms, 24 k-points) on 16 vCPUs, summing to 16 min.", "Together these used 6.8 vCPU-hours."]}}